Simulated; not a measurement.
{"formula": "Sm3Sb5O12", "space_group": "I-43m", "property": "effective masses", "method": {"name": "r²SCAN without spin–orbit coupling or phonons, as the bare bands' conductivity masses, averaged over each edge's carriers at 300 K", "program": "Our DFT code and BoltzTraP2 26.3.1"}, "notes": ["The distance to the next band is the least at one k-point, among the states within 0.1 eV of the edge.", "Real 4f levels, which are left out, can lie within the gap, and then take the place of a band edge.", "Coordinates of k are in the reciprocal axes of the conventional cell.", "The remaining notes are on the crystal's structure and ground state.", "Sm is calculated as trivalent, with its 4f electrons held in the core, so their moment and levels are left out. Its PAW file is pslibrary's, regenerated with an added f projector that was set by agreement with VASP.", "Sm's empty 4f level may really lie below the conduction band, and narrow the gap.", "The gap in r²SCAN is usually too narrow, unless a real 4f level lies inside it.", "The ground state's values with spin–orbit coupling are our DFT code's without it, plus the changes that VASP finds in r²SCAN, since our DFT code can't add it with our PAW files that hold 4f electrons in the core."], "caution": "Some of these results are doubtful; see the notes after them.", "structure": {"cell": {"a": 10.941}, "sites": [["Sm", "12d", 0.25, 0.5, 0], ["Sb", "8c", 0.2447, 0.2447, 0.2447], ["Sb", "12e", 0.2811, 0, 0], ["O", "24g", 0.0986, 0.0986, 0.3931], ["O", "24g", 0.1388, 0.1388, 0.6636]], "relaxed_in": "r²SCAN", "starting_structure": "a calculated one from the Materials Project"}, "values": {"electron_mass_mₑ": 3.7, "electron_density_of_states_mass_mₑ": 11, "effective_density_of_conduction_states_at_300_K_per_cm3": 9e+20, "conduction_bottom_at": "N", "distance_to_the_next_conduction_band_eV": 0.0, "hole_mass_mₑ": 6.0, "hole_density_of_states_mass_mₑ": 11, "effective_density_of_valence_states_at_300_K_per_cm3": 9.3e+20, "valence_top_at": "near k = (0.32, 0.32, 0.32)", "distance_to_the_next_valence_band_eV": 0.0}, "ground_state": {"method": "r²SCAN", "program": "our DFT code", "energy_above_hull_meV_per_atom": 0, "magnetic_order_without_4f_moments": "none"}, "notes_on_the_results": {"notes": ["The conduction band comes within 0.02 eV of its bottom at a point near k = (0.32, 0.32, 0.32) too."], "on_the_method": {"known_error": "We have no test on bands as narrow as its electrons' and holes', whose masses depend strongly on the functional, and whose real carriers often hop as small polarons."}}, "run_times": {"this_property": ["Our DFT code, r²SCAN single point with band energies, 6 runs (40 atoms, 3×3×3 k-mesh): from 16 s (bands at 5 k-points) to 4.4 min (bands at 320 k-points) on 16 vCPUs (AMD EPYC), summing to 12 min.", "Our DFT code, r²SCAN single point with band energies (40 atoms, 3×3×3 k-mesh, bands at 2 k-points): 35 s on 4 vCPUs (AMD EPYC).", "BoltzTraP2, band interpolation and Boltzmann transport (40 atoms, 10 bands, 202 irreducible k-points): 11 s on 4 vCPUs (AMD EPYC).", "Together these used 3.4 vCPU-hours."]}}